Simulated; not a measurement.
{"formula": "TiV2Pd", "space_group": "Ama2", "property": "magnetic moments under pressure", "method": {"name": "r²SCAN, from cells of slightly less and more volume with the shape and atoms relaxed, at 0 K", "program": "dft", "known_error": "In our tests of r²SCAN on three strongly magnetic metals, the net moment's fall with pressure was within 12% of the measured one in two of them, but three times too small in YFe₂, and in 29 crystals whose d ln m/d ln V was 1 or more, another meta-GGA found no magnetic order in half, and typically differed by a factor of two in the rest."}, "notes": ["r²SCAN can give V, Cr or Mn moments that are too large, or that the real metal lacks, and may then make it far too soft. In one test, on ten metals in which a third or more of the atoms were of those elements and had at least 1 μB, three bulk moduli were 24 to 43% below the measured ones, and the rest within 18%.", "The remaining notes are on the crystal's structure and ground state.", "r²SCAN can give a metal moments that are too large, or that the real one lacks, and can choose the wrong order."], "caution": "The crystal's structure or ground state is in some doubt; see the notes after the results.", "values": {"log_moment_slope_with_log_volume": 4.34, "hydrostatic_bulk_modulus_GPa": 148}, "structure": {"cell": {"a": 4.849, "b": 6.965, "c": 6.936}, "sites": [["Ti", "4b", 0.25, 0.1292, 0], ["V", "4a", 0, 0, 0.382], ["V", "4b", 0.25, 0.3802, 0.2486], ["Pd", "4b", 0.25, 0.2541, 0.6262]], "relaxed_in": "r²SCAN", "starting_structure": "a calculated one from the Open Quantum Materials Database"}, "ground_state": {"method": "r²SCAN", "program": "dft", "energy_above_hull_meV_per_atom": 53, "magnetic_order": "ferrimagnetic"}, "notes_on_the_results": {"notes": ["With 2% less and more volume (steps of 0.02 in ln V), and the shape and atoms relaxed, in the same magnetic order, the pressure changes by +3.08 and −2.82 GPa, which is a bulk modulus of 148 GPa. Each 1% of volume changes a by 0.27%, b by 0.37% and c by 0.36%.", "The integral of the spin density's size, which is 0.76 μB per atom, changes by −9.08% when squeezed and by +8.27% when stretched, so d ln m/d ln V is 4.34. The net moment changes by −0.001 and +0.002 μB per formula unit.", "The remaining notes are on the crystal's structure and ground state.", "In its magnetic order, a distortion shifts atoms by up to 0.02 Å, which is averaged out in the structure that is given."]}, "run_times": {"this_property": ["r²SCAN relaxation in a fixed cell, 7 runs (16 atoms, 7×7×7 k-mesh, spin-polarised): from 1.7 min (2 steps) to 2.5 min (4 steps) on 16 vCPUs (AMD EPYC), summing to 15 min."]}}